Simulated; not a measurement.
{"formula": "MnAu4", "space_group": "I4/m", "property": "surface energy and work function", "of": {"face": "(1 0 1)", "terminations": ["Au, with Au at 0.66 Å, Au at 1.36 Å and Au at 2.02 Å beneath it as cut", "Mn, with Au at 0.70 Å beneath it as cut"]}, "method": {"name": "r²SCAN on a slab", "program": "dft", "known_error": "In our r²SCAN tests on four faces of Fe and Ni, work functions were 0.25 to 1.0 eV too low, and Fe's mean surface energy matched measurement; other magnets' are untested."}, "notes": ["The slab was started in the crystal's magnetic order, and no other was tried at the face.", "The surface stress is rough: in our test on one face of a metal, it went from 0.8 to 1.9 N/m with the mesh and the thickness.", "The moments are sizes, for each element's outermost atoms, however deep those lie. Each is within a sphere whose radius is about 0.4 of its atom's shortest bond, so a change in that bond at the face changes the value by that alone.", "The cut breaks 28.1 Au–Au (2.85 to 2.98 Å) and 24.1 Mn–Au (2.86 to 2.92 Å) bonds per nm², for the two new faces together.", "The slab's two sides differ, so its energy and stress are their means, and any pair of numbers is in the order of the terminations.", "The slab is bare and stoichiometric. A learned potential (PET-OMat) chose its cut and starting positions, from which r²SCAN relaxed it, with its middle held. A reconstruction may have been missed, and no other thickness was tried.", "The values leave out spin–orbit coupling.", "The remaining notes are on the crystal's structure and ground state.", "r²SCAN can give a metal moments that are too large, or that the real one lacks, and can choose the wrong order."], "structure": {"cell": {"a": 6.517, "c": 4.015}, "sites": [["Mn", "2a", 0, 0, 0], ["Au", "8h", 0.2044, 0.3982, 0]], "relaxed_in": "r²SCAN", "starting_structure": "a calculated one from the Materials Project", "slab": {"atoms": 20, "thickness_A": 13.7, "surface_cell": {"a": 5.03, "b": 5.03, "gamma": 80.8}}}, "values": {"mean_surface_energy_J_per_m2": 1.21, "work_function_eV": [4.81, 3.96], "mean_tensile_surface_stress_averaged_over_directions_N_per_m": 1.0, "outer_atoms_move_out_from_slab_middle_A": [{"Au": -0.23}, {"Mn": -0.29}], "moment_within_spheres_of_topmost_atoms_μB": [{"Mn": 4.24}, {"Mn": 4.32}], "their_moment_within_spheres_in_the_crystal_μB": [{"Mn": 4.29}, {"Mn": 4.29}]}, "ground_state": {"method": "r²SCAN", "program": "dft", "energy_above_hull_meV_per_atom": 0, "magnetic_order": "ferromagnetic"}, "notes_on_the_results": {"notes": ["Another cut of this face gives 1.25 J/m², as the mean of its two sides.", "Another cut of this face gives 1.28 J/m²."]}, "run_times": {"this_property": ["The learned potential PET-OMat, first guess at the structure, which DFT may not use (5 atoms): 7 s on 4 vCPUs (AMD EPYC).", "The learned potential PET-OMat, screening and relaxations of candidate slabs, 3 runs (at most 96 atoms): from 26 s (1 face) to 89 s (15 faces) on 16 vCPUs, summing to 2.6 min.", "r²SCAN relaxation in a fixed cell, 5 runs (spin-polarised, cell with vacuum, 4 steps): from 30 s (15 atoms, 81 k-points) to 4.6 min (20 atoms, 64 k-points) on 16 vCPUs (AMD EPYC), summing to 9.7 min.", "r²SCAN single point, 8 runs (spin-polarised): from 43 s (5 atoms, 2,464 k-points) to 2.5 min (20 atoms, 121 k-points, cell with vacuum) on 16 vCPUs (AMD EPYC), summing to 12 min.", "Together these used 6.4 vCPU-hours.", "These runs were for 5 cuts of its faces together."]}}